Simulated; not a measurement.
{"subject": "A step of wet etching: the Si–C bond of Si(CH₃)₂(OH)–CH₃, attacked in water by HF, with 3 further water molecules", "context": "The cluster is a free molecule that stands for one site of a low-k organosilicate, with no lattice to hold it. The etchant is met in dilute HF. Clusters and etchants are crossed systematically, so this needn't be a workable etch, and one step's rate isn't a film's etch rate.", "cluster_smiles": "C[Si:1](C)(O)[CH3:2]", "etchant_smiles": "[FH:3]", "numbered_atoms": "1 is the centre, 2 leaves it, and 3 or an atom like it attacks. Protons on N, O, S and halogens are free to move, so the names are of the starting forms.", "total_charge": 0, "method": {"search": "A learned potential (OrbMol-v2), with a correction for the solvent that we fitted to DFT, searched at random for the complexes, intermediates and saddles, with protons passing directly or by way of the other molecules. It kept only paths on which the named etchant breaks the named bond, though a water may bind the centre too, and which leave the cluster's other bonds whole. So an attack by another of the molecules, on another bond or on a capping group may be faster. Most of that search ran on a quicker network that we taught to copy the potential, which then refined the lowest. All structures are closed shells, so no path by way of radicals, or of the solid's own electrons and holes, was searched.", "structures_and_vibrations": "B3LYP-D4 in PySCF, in a C-PCM continuum of water with SMD's radii (but at least 2 Å for metals), then converged the lowest candidates, followed each saddle downhill to both its ends by relaxations in short steps, and gave the vibrations, by differences of its forces. Its basis is def2-SVP on H to F, and def2-TZVP on heavier atoms without the main groups' f functions, with diffuse functions on N, chalcogens and halogens. Every structure, vibration and energy here is from DFT or beyond. ", "energies": "Final energies are single points by PySCF, in the def2-TZVPD basis with density fitting, in SMD's continuum of water at 25 °C, with SMD18's radii for Br and I and at least 2 Å for each metal. Elements past Kr have def2's scalar-relativistic core potentials, and there is no other relativity, no spin–orbit coupling and no counterpoise correction. The second continuum is C-PCM, with 1.2 times the van der Waals radii (1.32 Å for H, and at least 2.4 Å for metals) and no surface tensions. The values in a vacuum are on the same structures. There most ions with two or more negative charges don't bind their last electrons, which only the basis holds in. CCSD(T) is a composite estimate of its basis limit in a vacuum, with ωB97M-V's solvation energy added: Hartree–Fock in quadruple zeta, MP2's correlation extrapolated from triple and quadruple zeta (both by PySCF), and Psi4's DLPNO-CCSD(T) less its local MP2 in triple zeta, with its normal cut-offs, but for a tight one on pairs and looser ones on triples. The bases are jun-cc-pV(n+d)Z for H, B to F and Al to Cl, cc-pwCVnZ for the d block, and aug-cc-pwCVnZ less its highest diffuse shell for the heavier p block, with core potentials from Cu on. The d block's outer cores and the heavier p block's d shells are correlated, and other cores are frozen. On 14 small reactions of ours, the local approximation was 0.014 eV (0.6% of their mean size) from canonical CCSD(T) on average, and at most 0.04 eV (3%), and bound every complex a little too weakly.", "charges_and_bond_orders": "Charges, Wiberg's bond orders (both in intrinsic atomic orbitals) and frontier levels are ωB97M-V's in SMD. Atoms are numbered by their lines in that point's own structure, and angles are in degrees.", "free_energies": "A free energy adds to each method's energy the zero-point and thermal terms of a rigid rotor and harmonic oscillator, with Grimme's free-rotor entropy for soft modes, at 1 mol/L. Each state is the lowest arrangement that was found for it, with no symmetry number or entropy of conformers, so values are for one bond. Changes of conformer and of hydrogen bonds, the moves of protons away from an intermediate's centre or within the reactants' and products' complexes, and a metal's uptake of water are all taken to be fast.", "barriers_and_rates": "The barrier is the largest rise in free energy along the path, from the separate reactants, their complex, or any intermediate that is reached before that rise's top. B3LYP-D4, with estimated thermal terms, judges which minima off the path are so reached. But where such a minimum seemed deep enough to raise the barrier, and its way in lay within about 30 kJ/mol of that top, ωB97M-V at 25 °C settles it for all methods. Every method's barrier is along the path that is lowest by ωB97M-V, which needn't be its own lowest. Rates are Eyring's, with no tunnelling or recrossing. The continuum is that of pure water at 25 °C at every temperature, which is a rough stand-in for a hot or concentrated bath, and its own entropy is counted in the energy. Bringing molecules together costs a gas's entropy here, so a barrier from the separate reactants probably grows too fast with temperature, by roughly 15 kJ/mol in 100 K, and these rates give no reliable activation energy."}, "known_errors": "These calculations missed their check against measurements, in every method. On 31 measured rates of molecules in water, ωB97M-V's barriers are 13 kJ/mol (17%) off on average, which is over a hundredfold in rate. It orders 49 of 53 clearly different pairs of molecules' rates rightly, but its differences are about as far off as the measured ones are large. Against 19 etch rates of Si, Ge and their compounds, each taken as one site's barrier, it's 27 kJ/mol (30%) off, and orders only 16 of 21 clear pairs rightly, so it doesn't predict selectivities. Its 22 activation energies are 30 kJ/mol (51%) too low on average. No molecule tested an oxidation, fluoride's attack on Si, or any bond of Si or Ge but Si–O, and nothing tested HfO₂, ZrO₂, a low-k film or any III–V compound but AlN. In our own tests, three new searches in place of the one, with an earlier and less thorough way of following them up, moved 102 barriers by 4 kJ/mol (6%) on average, 13 of them by over 10, and by at most 26. Converging and vibrating the structures again in a triple-zeta basis on every atom moved 21 smaller cases' barriers by 1.2 kJ/mol (1.4%) on average, and by at most 4. The forces leave out the grid's response. Adding it, on a finer grid, moved 34 structures' free energies by 0.3 kJ/mol on average (0.4% of a typical barrier), and by at most 3.", "separate_reactants": {"about": "The zero of every level is the cluster alone at 1 mol/L, and the etchant together with its waters at 1 mol/L, each in the continuum.", "cluster": {"centre": "Si2", "centre's_charge": 1.61, "centre's_neighbours": [{"atoms": "Si2–C4", "group": "CH₃, which leaves", "length_ang": 1.867, "bond_order": 0.82, "charge": -0.92}, {"atoms": "Si2–C1", "group": "CH₃", "length_ang": 1.867, "bond_order": 0.82, "charge": -0.92, "angle_from_the_leaving_atom": 110}, {"atoms": "Si2–C3", "group": "CH₃", "length_ang": 1.862, "bond_order": 0.84, "charge": -0.91, "angle_from_the_leaving_atom": 112}, {"atoms": "Si2–O5", "group": "OH", "length_ang": 1.684, "bond_order": 0.73, "charge": -0.92, "hydrogen_bonds_accepted": 0, "angle_from_the_leaving_atom": 109}], "highest_filled_eV": -10.185, "lowest_empty_eV": 0.965}, "etchant_with_its_waters": {"molecules": "HF + 3 H₂O", "highest_filled_eV": -11.694}}, "mechanism": "dissociative: the bond breaks before the new group binds", "lowest_path_found": [{"point": "the reactants' complex", "molecules": "SiC₃H₁₀O + HF + 3 H₂O", "free_energy_at_25_C_kJ_per_mol": {"ωB97M-V": 22.1, "PBE0-D3(BJ)": 17.1, "r²SCAN-D4": 17.6, "LC-ωPBE-D3(BJ)": 21.0, "CCSD(T)": 24.5, "ωB97M-V in C-PCM": 21.6}, "energy_without_thermal_terms_by_ωB97M-V_kJ_per_mol": -27.8, "centre": "Si2", "centre's_charge": 1.59, "centre's_neighbours": [{"atoms": "Si2–C5", "group": "CH₃, which leaves", "length_ang": 1.866, "bond_order": 0.83, "charge": -0.91}, {"atoms": "Si2–C1", "group": "CH₃", "length_ang": 1.862, "bond_order": 0.84, "charge": -0.91, "angle_from_the_leaving_atom": 112}, {"atoms": "Si2–C3", "group": "CH₃", "length_ang": 1.868, "bond_order": 0.82, "charge": -0.92, "angle_from_the_leaving_atom": 110}, {"atoms": "Si2–O4", "group": "OH", "length_ang": 1.686, "bond_order": 0.72, "charge": -0.88, "hydrogen_bonds_accepted": 1, "angle_from_the_leaving_atom": 109}], "imaginary_modes_counted_as_real_per_cm": ["25i"]}, {"point": "saddle 1", "what": "Between the two ends of its descents, Si2–C5 breaks and H20 moves from F6 to C5.", "unstable_mode_per_cm": "555i", "that_mode_mostly_changes": ["F6–H20", "C5–H20"], "free_energy_at_25_C_kJ_per_mol": {"ωB97M-V": 158.0, "PBE0-D3(BJ)": 152.9, "r²SCAN-D4": 143.1, "LC-ωPBE-D3(BJ)": 157.1, "CCSD(T)": 169.1, "ωB97M-V in C-PCM": 167.3}, "energy_without_thermal_terms_by_ωB97M-V_kJ_per_mol": 121.2, "centre": "Si2", "centre's_charge": 1.67, "centre's_neighbours": [{"atoms": "Si2–C5", "group": "CH₄, which leaves", "length_ang": 2.059, "bond_order": 0.43, "charge": -0.88}, {"atoms": "Si2–C1", "group": "CH₃", "length_ang": 1.845, "bond_order": 0.86, "charge": -0.91, "angle_from_the_leaving_atom": 109}, {"atoms": "Si2–C3", "group": "CH₃", "length_ang": 1.848, "bond_order": 0.86, "charge": -0.9, "angle_from_the_leaving_atom": 99}, {"atoms": "Si2–O4", "group": "OH", "length_ang": 1.627, "bond_order": 0.85, "charge": -0.91, "hydrogen_bonds_accepted": 0, "angle_from_the_leaving_atom": 109}], "other_changing_bonds": [{"atoms": "C5–H20", "length_ang": 1.244, "bond_order": 0.55}, {"atoms": "F6–H20", "length_ang": 1.384, "bond_order": 0.21}], "other_imaginary_modes_counted_as_real_per_cm": ["12i"]}, {"point": "intermediate 1", "what": "an intermediate with the bond broken and nothing in its place", "molecules": "SiC₂H₇O⁺ + CH₄ + F⁻ + 3 H₂O", "free_energy_at_25_C_kJ_per_mol": {"ωB97M-V": 113.3, "PBE0-D3(BJ)": 116.5, "r²SCAN-D4": 107.2, "LC-ωPBE-D3(BJ)": 122.0, "CCSD(T)": 124.0, "ωB97M-V in C-PCM": 122.9}, "energy_without_thermal_terms_by_ωB97M-V_kJ_per_mol": 83.3, "centre": "Si2", "centre's_charge": 1.72, "centre's_neighbours": [{"atoms": "Si2–C5", "group": "CH₄, which leaves", "length_ang": 2.974, "bond_order": 0.04, "charge": -0.68}, {"atoms": "Si2–C1", "group": "CH₃", "length_ang": 1.826, "bond_order": 0.9, "charge": -0.92, "angle_from_the_leaving_atom": 93}, {"atoms": "Si2–C3", "group": "CH₃", "length_ang": 1.825, "bond_order": 0.92, "charge": -0.92, "angle_from_the_leaving_atom": 94}, {"atoms": "Si2–O4", "group": "OH", "length_ang": 1.568, "bond_order": 1.13, "charge": -0.9, "hydrogen_bonds_accepted": 0, "angle_from_the_leaving_atom": 91}], "imaginary_modes_counted_as_real_per_cm": ["25i"]}, {"point": "saddle 2", "what": "Between the two ends of its descents, Si2–F6 forms.", "unstable_mode_per_cm": "77i", "that_mode_mostly_changes": ["Si2–F6"], "free_energy_at_25_C_kJ_per_mol": {"ωB97M-V": 137.9, "PBE0-D3(BJ)": 144.6, "r²SCAN-D4": 131.8, "LC-ωPBE-D3(BJ)": 147.5, "CCSD(T)": 151.0, "ωB97M-V in C-PCM": 152.3}, "energy_without_thermal_terms_by_ωB97M-V_kJ_per_mol": 104.7, "centre": "Si2", "centre's_charge": 1.74, "centre's_neighbours": [{"atoms": "Si2–C5", "group": "CH₄, which leaves", "length_ang": 3.281, "bond_order": 0, "charge": -0.67}, {"atoms": "Si2–C1", "group": "CH₃", "length_ang": 1.821, "bond_order": 0.93, "charge": -0.91, "angle_from_the_leaving_atom": 76}, {"atoms": "Si2–C3", "group": "CH₃", "length_ang": 1.82, "bond_order": 0.92, "charge": -0.92, "angle_from_the_leaving_atom": 93}, {"atoms": "Si2–O4", "group": "OH", "length_ang": 1.583, "bond_order": 1.06, "charge": -0.86, "hydrogen_bonds_accepted": 0, "angle_from_the_leaving_atom": 113}, {"atoms": "Si2–F6", "group": "F", "length_ang": 3.188, "bond_order": 0, "charge": -0.68, "hydrogen_bonds_accepted": 3, "angle_from_the_leaving_atom": 64}]}, {"point": "the products' complex", "molecules": "SiC₂H₇OF + CH₄ + 3 H₂O", "free_energy_at_25_C_kJ_per_mol": {"ωB97M-V": -101.4, "PBE0-D3(BJ)": -92.7, "r²SCAN-D4": -103.0, "LC-ωPBE-D3(BJ)": -94.1, "CCSD(T)": -102.2, "ωB97M-V in C-PCM": -102.4}, "energy_without_thermal_terms_by_ωB97M-V_kJ_per_mol": -146.8, "centre": "Si2", "centre's_charge": 1.79, "centre's_neighbours": [{"atoms": "Si2–C5", "group": "CH₄, which leaves", "length_ang": 4.075, "bond_order": 0, "charge": -0.67}, {"atoms": "Si2–C1", "group": "CH₃", "length_ang": 1.848, "bond_order": 0.82, "charge": -0.94}, {"atoms": "Si2–C3", "group": "CH₃", "length_ang": 1.845, "bond_order": 0.83, "charge": -0.93}, {"atoms": "Si2–O4", "group": "OH", "length_ang": 1.644, "bond_order": 0.78, "charge": -0.9, "hydrogen_bonds_accepted": 1}, {"atoms": "Si2–F6", "group": "F", "length_ang": 1.643, "bond_order": 0.6, "charge": -0.6, "hydrogen_bonds_accepted": 0}]}], "barrier": {"at_25_C_kJ_per_mol": {"ωB97M-V": 158.0, "PBE0-D3(BJ)": 152.9, "r²SCAN-D4": 143.1, "LC-ωPBE-D3(BJ)": 157.1, "CCSD(T)": 169.1, "ωB97M-V in C-PCM": 167.3}, "range_over_the_methods_kJ_per_mol": 26.0, "that_range_as_percent_of_ωB97M-V's_barrier": 16, "by_ωB97M-V_it_runs": "from the separate reactants to saddle 1", "its_parts_by_ωB97M-V_kJ_per_mol": {"energy_in_a_vacuum": 153.2, "the_continuum": -32.0, "zero_point_energy": -5.4, "thermal_enthalpy": 3.6, "minus_T_times_entropy": 38.6}, "the_same_rise_by_the_structures'_B3LYP-D4_kJ_per_mol": 156.1}, "rates": [{"celsius": 25, "barrier_by_ωB97M-V_kJ_per_mol": 158.0, "log10_of_the_rate_per_second_with_1_mol_per_L_of_etchant": {"ωB97M-V": -14.9, "PBE0-D3(BJ)": -14.0, "r²SCAN-D4": -12.3, "LC-ωPBE-D3(BJ)": -14.7, "CCSD(T)": -16.8, "ωB97M-V in C-PCM": -16.5}, "log10_of_the_dilute_rate_constant_from_the_separate_reactants_by_ωB97M-V_L_per_mol_s": -14.9}, {"celsius": 80, "barrier_by_ωB97M-V_kJ_per_mol": 166.3, "log10_of_the_rate_per_second_with_1_mol_per_L_of_etchant": {"ωB97M-V": -11.7, "PBE0-D3(BJ)": -11.0, "r²SCAN-D4": -9.5, "LC-ωPBE-D3(BJ)": -11.6, "CCSD(T)": -13.4, "ωB97M-V in C-PCM": -13.1}}], "another_path": {"mechanism": "direct: no adduct of the new group was found to lie on the path", "points": ["the reactants' complex", {"point": "saddle 3", "what": "Between the two ends of its descents, H20 moves from F6 to C5.", "unstable_mode_per_cm": "239i", "that_mode_mostly_changes": ["F6–H20", "Si2–C5"], "free_energy_at_25_C_kJ_per_mol": {"ωB97M-V": 172.3, "PBE0-D3(BJ)": 169.3, "r²SCAN-D4": 158.9, "LC-ωPBE-D3(BJ)": 173.9, "CCSD(T)": 185.8, "ωB97M-V in C-PCM": 178.3}, "energy_without_thermal_terms_by_ωB97M-V_kJ_per_mol": 126.5, "note": "By ωB97M-V, with the thermal terms, it lies under a neighbouring minimum, and so is no barrier from that side.", "centre": "Si2", "centre's_charge": 1.68, "centre's_neighbours": [{"atoms": "Si2–C5", "group": "CH₄, which leaves", "length_ang": 2.137, "bond_order": 0.34, "charge": -0.83}, {"atoms": "Si2–C1", "group": "CH₃", "length_ang": 1.844, "bond_order": 0.87, "charge": -0.9, "angle_from_the_leaving_atom": 97}, {"atoms": "Si2–C3", "group": "CH₃", "length_ang": 1.84, "bond_order": 0.87, "charge": -0.91, "angle_from_the_leaving_atom": 107}, {"atoms": "Si2–O4", "group": "OH", "length_ang": 1.618, "bond_order": 0.89, "charge": -0.9, "hydrogen_bonds_accepted": 0, "angle_from_the_leaving_atom": 109}], "other_changing_bonds": [{"atoms": "C5–H20", "length_ang": 1.194, "bond_order": 0.65}, {"atoms": "F6–H20", "length_ang": 1.51, "bond_order": 0.14}]}, {"point": "intermediate 2", "what": "an intermediate with the bond whole", "molecules": "SiC₃H₁₁O⁺ + F⁻ + 3 H₂O", "free_energy_at_25_C_kJ_per_mol": {"ωB97M-V": 172.8, "PBE0-D3(BJ)": 174.3, "r²SCAN-D4": 165.2, "LC-ωPBE-D3(BJ)": 178.7, "CCSD(T)": 189.8, "ωB97M-V in C-PCM": 180.2}, "energy_without_thermal_terms_by_ωB97M-V_kJ_per_mol": 129.1, "centre": "Si2", "centre's_charge": 1.71, "centre's_neighbours": [{"atoms": "Si2–C5", "group": "CH₄, which leaves", "length_ang": 2.515, "bond_order": 0.14, "charge": -0.7}, {"atoms": "Si2–C1", "group": "CH₃", "length_ang": 1.831, "bond_order": 0.9, "charge": -0.92, "angle_from_the_leaving_atom": 91}, {"atoms": "Si2–C3", "group": "CH₃", "length_ang": 1.824, "bond_order": 0.92, "charge": -0.91, "angle_from_the_leaving_atom": 102}, {"atoms": "Si2–O4", "group": "OH", "length_ang": 1.594, "bond_order": 0.98, "charge": -0.88, "hydrogen_bonds_accepted": 0, "angle_from_the_leaving_atom": 104}]}, {"point": "saddle 4", "what": "Between the two ends of its descents, Si2–F6 forms and Si2–C5 breaks.", "unstable_mode_per_cm": "94i", "that_mode_mostly_changes": ["Si2–F6", "Si2–C5"], "free_energy_at_25_C_kJ_per_mol": {"ωB97M-V": 175.5, "PBE0-D3(BJ)": 179.3, "r²SCAN-D4": 167.9, "LC-ωPBE-D3(BJ)": 183.5, "CCSD(T)": 190.0, "ωB97M-V in C-PCM": 181.8}, "energy_without_thermal_terms_by_ωB97M-V_kJ_per_mol": 135.7, "centre": "Si2", "centre's_charge": 1.71, "centre's_neighbours": [{"atoms": "Si2–C5", "group": "CH₄, which leaves", "length_ang": 2.63, "bond_order": 0.12, "charge": -0.67}, {"atoms": "Si2–C1", "group": "CH₃", "length_ang": 1.828, "bond_order": 0.91, "charge": -0.9, "angle_from_the_leaving_atom": 107}, {"atoms": "Si2–C3", "group": "CH₃", "length_ang": 1.832, "bond_order": 0.9, "charge": -0.9, "angle_from_the_leaving_atom": 85}, {"atoms": "Si2–O4", "group": "OH", "length_ang": 1.596, "bond_order": 0.97, "charge": -0.85, "hydrogen_bonds_accepted": 1, "angle_from_the_leaving_atom": 107}, {"atoms": "Si2–F6", "group": "F", "length_ang": 2.912, "bond_order": 0.04, "charge": -0.78, "hydrogen_bonds_accepted": 2, "angle_from_the_leaving_atom": 65}]}, "the products' complex"], "barrier_at_25_C_kJ_per_mol": {"ωB97M-V": 175.5, "PBE0-D3(BJ)": 179.3, "r²SCAN-D4": 167.9, "LC-ωPBE-D3(BJ)": 183.5, "CCSD(T)": 190.0, "ωB97M-V in C-PCM": 181.8}}, "net_reaction": {"about": "That bond's reaction with the neutral reagent, between separate molecules in the continuum with no explicit water, each at 1 mol/L but for water, which is pure. Against eight measured equilibria, ωB97M-V's net reactions are 28 kJ/mol (109%) too favourable for the four in which HF replaces a borate's OH, and 6 (47%) off on average for the rest. Against the NBS tables (Wagman et al., J. Phys. Chem. Ref. Data 11, Suppl. 2, 1982), ωB97M-V in SMD hydrates a lone HF 14 kJ/mol (43%) too weakly, and a water 4 kJ/mol (16%) too strongly, which by itself makes the side with HF too high.", "smiles": "C[Si](C)(C)O + F >> C + C[Si](C)(O)F", "free_energy_at_25_C_kJ_per_mol": {"ωB97M-V": -148.8, "PBE0-D3(BJ)": -140.6, "r²SCAN-D4": -154.1, "LC-ωPBE-D3(BJ)": -142.8, "CCSD(T)": -147.3, "ωB97M-V in C-PCM": -153.1}, "energy_without_thermal_terms_by_ωB97M-V_kJ_per_mol": -147.9}, "other_saddles_or_held_points": {"about": "These are the structures' own B3LYP-D4 energies, with no thermal terms, above the reactants' complex. None is on the paths above.", "list": [{"between": ["the products' complex", "an intermediate with the bond broken and nothing in its place"], "is_a_saddle": false, "energy_kJ_per_mol": 107.3, "changing_bonds_ang": ["Si–F 3.28"]}, {"between": ["the reactants' complex", "an intermediate with the bond broken and nothing in its place"], "is_a_saddle": true, "energy_kJ_per_mol": 146.4, "changing_bonds_ang": ["Si–C 2.06", "C–H 1.24", "F–H 1.39"]}]}, "starts_in_the_search": 7803, "series": ["Si–CH₃, with OH or CH₃ on the centre, in which what changes is the number of CH₃ groups on the centre", "Si(CH₃)₂(OH)–CH₃ with each etchant"], "structures_ang": {"the separate cluster": ["C 0.911 1.222 0.912", "Si -0.200 0.143 -0.131", "C 0.673 -0.459 -1.662", "C -0.860 -1.277 0.886", "O -1.486 1.062 -0.714", "H 0.367 1.624 1.784", "H 1.302 2.073 0.330", "H 1.771 0.643 1.290", "H 1.034 0.386 -2.272", "H 1.545 -1.077 -1.388", "H 0.004 -1.074 -2.286", "H -1.527 -1.919 0.288", "H -0.032 -1.901 1.262", "H -1.428 -0.909 1.757", "H -2.073 1.462 -0.056"], "the reactants' complex": ["C -0.363 0.680 -2.722", "Si 0.591 0.130 -1.220", "C 0.846 1.540 -0.023", "O -0.376 -1.041 -0.488", "C 2.228 -0.640 -1.679", "F -2.608 0.746 2.327", "O -0.104 0.222 3.322", "O -2.823 -0.320 0.185", "O 0.542 -2.000 1.855", "H -1.341 1.101 -2.437", "H 0.195 1.458 -3.269", "H -0.538 -0.162 -3.411", "H 1.400 1.206 0.870", "H -0.119 1.956 0.310", "H 1.424 2.352 -0.495", "H -1.914 -0.638 -0.100", "H 2.886 0.105 -2.156", "H 2.092 -1.477 -2.383", "H 2.747 -1.024 -0.784", "H 0.368 -1.210 2.428", "H -0.995 0.457 2.984", "H 0.468 0.950 3.031", "H -3.385 -1.110 0.234", "H -2.713 0.276 1.413", "H 1.505 -2.111 1.862", "H -0.013 -1.445 0.347"], "saddle 1": ["C 0.276 0.761 1.741", "Si -1.128 0.481 0.577", "C -2.691 1.346 1.049", "O -1.463 -1.075 0.240", "C -0.748 1.477 -1.185", "F 1.204 -0.251 -1.172", "O 2.553 -1.958 0.255", "O 2.375 0.192 -3.511", "O 0.164 -3.063 0.902", "H -0.028 0.420 2.745", "H 1.180 0.213 1.442", "H 0.513 1.835 1.801", "H -2.529 2.427 1.172", "H -3.038 0.933 2.011", "H -3.480 1.186 0.299", "H -0.820 -1.809 0.465", "H -0.095 1.673 -2.057", "H -0.749 2.440 -0.653", "H -1.727 1.236 -1.623", "H 0.124 0.603 -1.031", "H 2.091 -1.254 -0.275", "H 2.970 -1.487 0.992", "H 1.926 0.011 -2.649", "H 1.932 -0.390 -4.146", "H 1.087 -2.726 0.754", "H 0.100 -3.224 1.856"], "intermediate 1": ["C -1.062 -0.159 1.045", "Si 0.723 -0.183 1.432", "C 1.329 0.161 3.118", "O 1.756 -0.727 0.385", "C 1.155 2.595 0.460", "F 1.265 -1.396 -1.813", "O -0.861 -3.085 -1.338", "O -0.531 0.368 -2.730", "O -2.759 -1.118 -2.096", "H -1.587 0.570 1.679", "H -1.466 -1.165 1.257", "H -1.230 0.064 -0.018", "H 1.175 -0.753 3.722", "H 0.750 0.975 3.579", "H 2.401 0.406 3.117", "H -0.443 1.163 -2.183", "H 1.125 3.688 0.341", "H 0.811 2.122 -0.470", "H 0.475 2.353 1.296", "H -2.019 -0.519 -2.363", "H -1.599 -2.487 -1.584", "H -0.062 -2.547 -1.519", "H 0.175 -0.243 -2.406", "H 2.184 2.285 0.690", "H -3.231 -1.319 -2.918", "H 1.525 -1.048 -0.682"], "saddle 2": ["C -1.661 2.359 -0.201", "Si -0.683 1.049 -1.002", "C 1.074 1.277 -1.419", "O -1.542 -0.139 -1.600", "C -0.041 0.708 2.198", "F 0.751 -1.664 -0.137", "O 3.051 -0.801 0.720", "O -1.243 -2.581 1.295", "O -0.244 -2.156 -2.387", "H -2.117 2.959 -1.010", "H -2.470 1.937 0.414", "H -1.019 3.013 0.404", "H 1.658 1.431 -0.499", "H 1.147 2.199 -2.024", "H 1.478 0.426 -1.983", "H -1.091 -0.981 -2.012", "H 0.500 1.638 1.975", "H -1.076 0.936 2.489", "H 0.468 0.172 3.012", "H -0.036 0.039 1.321", "H 3.417 -1.512 1.265", "H 2.175 -1.151 0.400", "H -1.513 -1.854 1.875", "H -0.478 -2.214 0.777", "H -0.753 -2.981 -2.369", "H 0.247 -2.109 -1.504"], "the products' complex": ["C 0.157 -1.829 1.869", "Si 0.906 -1.836 0.180", "C 2.625 -1.177 0.048", "O -0.041 -1.064 -0.921", "C -0.005 1.991 1.242", "F 0.970 -3.409 -0.290", "O 0.395 1.320 -2.204", "O -2.613 -0.497 -0.561", "O -2.252 1.941 -1.756", "H 0.103 -0.801 2.259", "H -0.864 -2.245 1.849", "H 0.763 -2.432 2.565", "H 2.651 -0.123 0.369", "H 3.315 -1.751 0.687", "H 2.987 -1.230 -0.991", "H -1.017 -0.932 -0.743", "H 0.045 2.141 2.330", "H 0.930 1.532 0.891", "H -0.148 2.960 0.741", "H -0.846 1.326 1.001", "H 0.581 1.142 -3.138", "H 0.344 0.431 -1.779", "H -2.579 0.421 -0.932", "H -2.829 -0.385 0.378", "H -1.290 1.814 -1.949", "H -2.288 2.692 -1.144"], "saddle 3": ["C 2.980 -0.306 1.177", "Si 1.249 -0.258 0.541", "C 0.547 1.424 0.293", "O 1.114 -1.305 -0.685", "C 0.311 -1.089 2.273", "F -1.687 -0.934 0.500", "O -1.827 1.303 -2.689", "O -0.649 -1.146 -2.638", "O -3.097 1.000 -0.320", "H 3.090 0.296 2.091", "H 3.636 0.118 0.398", "H 3.306 -1.336 1.383", "H -0.490 1.392 -0.064", "H 1.166 1.945 -0.458", "H 0.589 2.000 1.231", "H 0.400 -1.228 -1.388", "H -0.583 -1.355 2.866", "H 0.958 -1.976 2.276", "H 0.745 -0.240 2.822", "H -0.450 -0.940 1.365", "H -1.175 2.009 -2.567", "H -2.324 1.258 -1.828", "H -0.191 -1.280 -3.482", "H -1.051 -0.239 -2.700", "H -4.003 0.676 -0.425", "H -2.565 0.214 0.030"], "intermediate 2": ["C 0.479 1.164 2.323", "Si -0.794 0.584 1.142", "C -2.335 1.530 0.902", "O -0.910 -0.992 0.930", "C 0.604 1.376 -0.792", "F -1.904 0.025 -2.007", "O -0.360 -1.781 -2.658", "O 1.129 -2.536 1.054", "O 2.004 -1.956 -1.416", "H 1.424 0.613 2.203", "H 0.657 2.244 2.224", "H 0.083 0.964 3.335", "H -2.963 1.391 1.800", "H -2.872 1.166 0.016", "H -2.111 2.603 0.796", "H -0.102 -1.612 1.040", "H 0.802 1.535 -1.864", "H 1.414 0.766 -0.373", "H 0.533 2.357 -0.305", "H -0.373 0.832 -0.875", "H -0.284 -1.747 -3.622", "H -1.011 -1.016 -2.399", "H 1.778 -2.252 1.717", "H 1.546 -2.338 0.168", "H 2.426 -1.084 -1.433", "H 1.140 -1.837 -1.905"], "saddle 4": ["C 0.292 -0.845 -1.964", "Si 0.734 -0.492 -0.226", "C 2.230 -1.299 0.457", "O 0.509 0.944 0.435", "C -0.580 -2.227 1.251", "F -2.168 -0.267 -0.346", "O 1.935 1.922 2.660", "O -2.688 1.609 -1.853", "O -0.828 2.903 -0.486", "H -0.136 -1.855 -2.052", "H -0.418 -0.110 -2.362", "H 1.231 -0.819 -2.545", "H 2.297 -1.196 1.549", "H 3.090 -0.774 0.003", "H 2.283 -2.360 0.174", "H -0.068 1.706 0.045", "H -0.032 -3.011 0.715", "H -1.565 -2.612 1.555", "H -0.028 -1.880 2.132", "H -0.910 -1.383 0.584", "H 1.417 1.572 1.906", "H 1.348 1.823 3.424", "H -3.594 1.905 -1.679", "H -2.527 0.797 -1.233", "H -0.265 3.423 -1.080", "H -1.558 2.526 -1.061"]}, "run_times": ["search by a learned potential (OrbMol-v2) plus a model of solvation (26 atoms): 732 s on 32 vCPUs (AMD EPYC).", "convergence of saddles, with the descents to their ends, by B3LYP-D4 in C-PCM water, in PySCF, 6 runs (26 atoms): 614 to 906 s each on 8 vCPUs (AMD EPYC, Intel Xeon).", "relaxation of the lowest candidates by B3LYP-D4 in C-PCM water, in PySCF, 5 runs (26 atoms): 81 to 446 s each on 8 vCPUs (AMD EPYC, Intel Xeon).", "vibrations by B3LYP-D4 in C-PCM water, in PySCF, 8 runs (26 atoms): 432 to 648 s each on 16 vCPUs (AMD EPYC, Intel Xeon).", "def2-TZVPD single points in PySCF, in four functionals in SMD water, and in ωB97M-V also in C-PCM and a vacuum, 15 runs (2 to 26 atoms): 11 to 798 s each on 4 vCPUs (AMD EPYC, Intel Xeon).", "search by a learned potential (OrbMol-v2) plus a model of solvation, 3 runs (11 to 15 atoms): 17 to 238 s each on 16 vCPUs (AMD EPYC, Intel Xeon).", "relaxation of the lowest candidates by B3LYP-D4 in C-PCM water, in PySCF, 5 runs (2 to 15 atoms): 12 to 117 s each on 4 vCPUs (AMD EPYC).", "vibrations by B3LYP-D4 in C-PCM water, in PySCF, 5 runs (2 to 15 atoms): 7 to 264 s each on 4 vCPUs (AMD EPYC).", "search by a learned potential (OrbMol-v2) plus a model of solvation, 2 runs (2 to 5 atoms): 11 to 12 s each on 4 vCPUs (AMD EPYC)."]}